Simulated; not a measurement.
{"formula": "FrNb(PO4)2", "space_group": "C2/m", "property": "electric field gradients and quadrupole couplings", "method": {"name": "r²SCAN", "program": "dft", "known_error": "In our tests on 74 crystals, 83 quadrupole couplings of various elements lay typically 10% from the measured ones, and within 25% four times in five, though small ones can be far off."}, "notes": ["The gradients are for atoms at rest. Vzz is the tensor's principal value of largest size. A coupling is the size of eQVzz/h, for the isotope's tabulated quadrupole moment Q (Stone, IAEA, INDC(NDS)-0833, 2021). A site's number counts its element's sites in the structure's order.", "We haven't compared a gradient at Fr with measurement, so the known error doesn't cover it.", "The values leave out spin–orbit coupling.", "The remaining notes are on the crystal's structure and ground state.", "Nearly all the compounds of Fr from which the hull is built are copies of like elements' compounds, so a missing competing phase is likelier than usual.", "In a wide-gap oxide of Ti, V, Nb, Ta, Mo or W, the gap in r²SCAN is typically 0 to 15% below the measured edge of absorption, by our tests."], "values": {"sites": {"Fr": {"Vzz_1e21_V_per_m2": 8.72, "asymmetry": 0.33}, "Nb": {"Vzz_1e21_V_per_m2": 2.78, "asymmetry": 0.67, "Vzz_axis": "at 83° to its shortest bond (to O)", "isotope": "93Nb", "quadrupole_coupling_size_MHz": 21.5, "highest_NQR_line_MHz": 3.45}, "P": {"Vzz_1e21_V_per_m2": -5.35, "asymmetry": 0.14}, "O1": {"Vzz_1e21_V_per_m2": 9.29, "asymmetry": 0.02, "isotope": "17O", "quadrupole_coupling_size_MHz": 5.75, "highest_NQR_line_MHz": 1.73}, "O2": {"Vzz_1e21_V_per_m2": 7.33, "asymmetry": 0.03, "isotope": "17O", "quadrupole_coupling_size_MHz": 4.54, "highest_NQR_line_MHz": 1.36}, "O3": {"Vzz_1e21_V_per_m2": 9.43, "asymmetry": 0.04, "isotope": "17O", "quadrupole_coupling_size_MHz": 5.84, "highest_NQR_line_MHz": 1.75}}}, "structure": {"cell": {"a": 8.768, "b": 5.263, "c": 9.067, "beta": 93.38}, "sites": [["Fr", "2a", 0, 0, 0], ["Nb", "2c", 0, 0, 0.5], ["P", "4i", 0.356, 0, 0.688], ["O", "4i", 0.2101, 0, 0.5809], ["O", "4i", 0.3227, 0, 0.846], ["O", "8j", 0.0498, 0.2641, 0.3558]], "relaxed_in": "r²SCAN", "starting_structure": "a guess, made by putting other elements into another crystal's structure, with its cell estimated from like compounds, by learned potentials and a fit to DFT's volumes"}, "ground_state": {"method": "r²SCAN", "program": "dft", "energy_above_hull_meV_per_atom": 0, "magnetic_order": "none"}, "notes_on_the_results": {"notes": ["By Löwdin's projections, Nb's d orbitals hold 2.90 electrons, and dxy + dx²−y² − (dxz + dyz)/2 − dz² is +0.03, with z along the axis of Vzz. These counts move charge from anions to cations, so they compare only between sites with like neighbours, and to about 0.03 electron. A positive imbalance makes Vzz more positive, but uneven p orbitals, which aren't counted, often outweigh it."]}, "run_times": {"this_property": ["r²SCAN single point with electric field gradients (12 atoms, 180 k-points): 39 s on 4 vCPUs (Intel Xeon).", "r²SCAN single point (12 atoms, 180 k-points): 58 s on 4 vCPUs (Intel Xeon).", "Together these used 6.5 vCPU-minutes."]}}